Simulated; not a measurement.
{"material": "MoIr on InAlAs₂(110)", "family": "metallic compounds on III–V and II–VI semiconductors", "design": {"semiconductor": "InAlAs2", "face": "(110)", "contact": "MoIr"}, "name": "MoIr on InAlAs₂(110)", "semiconductor": "InAlAs2", "semiconductor_face": "(110)", "contact": "MoIr", "contact_structure": "relaxed from COD 1523679", "contact_space_group": "Pmma", "spin": "none, so any magnetic order is left out", "terminating_element": null, "segregated_element": null, "method": "Periodic cells of alternating semiconductor and contact, each with two interfaces and its own orientation of the contact, which takes the strain. The learned potential PET-MAD chose each cell's endings and arrangement. Our DFT code then relaxed all but the semiconductor's middle in r²SCAN (PAW, 480 eV). A barrier joins r²SCAN's Fermi level to the bulk's HSE06 band edges through the electrostatic potential in that middle, with spin–orbit coupling in the valence edge. It and the interface energy are means of the cell's two interfaces. The interface energy is against the bulk semiconductor and the strained contact, whose strain energy is the learned potential's, at the chemical potentials given, which are in the middle of any range that is left free, and against the pure element for any added atoms. That with no reservoir has each cell at the potentials that favour it least, of those that the two crystals allow with the difference between the two mixed elements held as given. A relaxation has settled once its forces are under 0.12 eV/Å and the next step promises under 0.03 eV, or once they are under 0.35 eV/Å and two steps have gained under 0.03 eV.", "check_against_measurements": {"summary": "This method failed its comparison with measurements on such contacts. Against 47 published barriers of cleanly laid contacts on III–V crystals, nearly all pure metals and two on an antimony-covered face, it was 0.30 eV off (root mean square), and 0.19 eV too low on average. The difference between two contacts on one crystal was 0.22 eV off, which is worse than the 0.17 eV of predicting none, though the difference between two semiconductors under one metal did beat that. These compounds, the ordered alloys and interface energies are unchecked. So these values are this method's, and aren't known to be a real contact's.", "properties": {}}, "notes": ["arsenic's chemical potential is against its layers as r²SCAN relaxed them, which lie much further apart than in grey arsenic", "every interface is clean and at 0 K; the search lets the outer 3 to 4 Å of each crystal mix, which for a reactive metal can take up most or all of the contact, as that may be only 11 Å thick", "the search is short and can miss the lowest arrangement, and the barriers have no image lowering or band bending", "the k-mesh is shifted to leave out the zone's centre, so states at a band's very edge aren't sampled; a negative barrier means that the Fermi level lies in the band, and its size is rough", "VASP supplied the band edges' small steps from the k-mesh to the true extrema, and the spin–orbit shift", "the two mixed elements' chemical potentials differ as the energies of formation of InAs and AlAs do, or as nearly as the contact allows", "InAlAs₂ is an ordered crystal, which stands for the alloy with equal parts"], "caution": "Some of these results are doubtful; see the notes after them.", "electron_barrier_eV": 0.41, "hole_barrier_eV": 0.95, "hse06_band_gap_eV": 1.36, "interface_energy_J_per_m2": 1.16, "interface_energy_with_no_reservoir_J_per_m2": 1.36, "values_are": "means over the cells", "cells_without_a_result": 0, "barrier_standard_error_eV": 0.07, "barrier_standard_error_is": "from the 0.14 eV by which such a contact's cells usually scatter", "chemical_potentials_against_the_elements_eV": {"In": -0.37, "Al": -0.85, "As": -0.37, "Mo": -0.34, "Ir": -0.34}, "cells": [{"contact_face": "(001)", "contact_strains_percent": [3.5, -3.1], "area_angstrom2": 98.1, "formula": "Al28As54In24Ir49Mo48", "electron_barrier_eV": 0.28, "hole_barrier_eV": 1.08, "interface_energy_J_per_m2": 1.37, "k_mesh": [4, 2, 1], "largest_force_eV_per_angstrom": 0.113, "relaxation_settled": true, "thickest_mixed_layer_angstrom": 0.3, "contact_atoms": 97, "contact_atoms_over_3.6_angstrom_from_the_semiconductors": 64, "structure_from_the_learned_potential": {"lattice_angstrom": [[4.156, 5.901, 0.0], [-12.467, 5.901, 0.0], [-3.834, 5.243, 41.67]], "species": ["Ir", "Ir", "Ir", "Ir", "Ir", "Ir", "Ir", "Ir", "Mo", "Mo", "Mo", "Mo", "Mo", "Mo", "Mo", "Mo", "Mo", "Mo", "Mo", "Mo", "Mo", "Mo", "Mo", "Mo", "Ir", "Ir", "Ir", "Ir", "Ir", "Ir", "Ir", "Ir", "As", "As", "As", "As", "Al", "As", "Al", "Al", "As", "Al", "As", "As", "As", "In", "In", "As", "In", "In", "Al", "Al", "Al", "As", "Al", "As", "As", "As", "As", "As", "As", "As", "In", "In", "In", "In", "Al", "As", "Al", "As", "Al", "As", "Al", "As", "As", "As", "As", "As", "In", "In", "In", "In", "Al", "As", "Al", "As", "Al", "As", "Al", "As", "As", "As", "As", "As", "In", "In", "In", "In", "Al", "As", "Al", "As", "Al", "As", "Al", "As", "As", "As", "As", "As", "In", "In", "In", "In", "Al", "Al", "Al", "Al", "As", "As", "As", "As", "As", "As", "In", "In", "As", "As", "In", "In", "As", "Al", "Al", "Al", "As", "Ir", "Al", "As", "As", "Ir", "Ir", "Ir", "Ir", "Ir", "Ir", "Ir", "Ir", "Mo", "Mo", "Mo", "Mo", "Mo", "Mo", "Mo", "Mo", "Mo", "Mo", "Mo", "Mo", "Mo", "Mo", "Mo", "Mo", "Ir", "Ir", "Ir", "Ir", "Ir", "Ir", "Ir", "Ir", "Ir", "Ir", "Ir", "Ir", "Ir", "Ir", "Ir", "Ir", "Mo", "Mo", "Mo", "Mo", "Mo", "Mo", "Mo", "Mo", "Mo", "Mo", "Mo", "Mo", "Mo", "Mo", "Mo", "Mo", "Ir", "Ir", "Ir", "Ir", "Ir", "Ir", "Ir", "Ir"], "cartesian_positions_angstrom": [[-0.238, 4.123, -16.642], [-1.312, 8.557, -16.597], [-2.858, 3.396, -16.6], [-7.504, 11.513, -16.592], [2.361, 4.864, -16.6], [-3.93, 7.81, -16.576], [-6.514, 7.066, -16.57], [-9.095, 6.34, -16.548], [-2.057, 5.981, -15.858], [-1.017, 1.553, -15.854], [0.529, 6.723, -15.847], [-5.727, 9.67, -15.815], [-4.683, 5.223, -15.786], [-7.274, 4.505, -15.781], [-8.304, 8.909, -15.787], [-10.897, 8.172, -15.781], [-2.624, 8.108, -14.27], [-1.529, 3.803, -14.292], [1.067, 4.561, -14.264], [-8.808, 11.197, -14.253], [-4.141, 3.021, -14.246], [-5.212, 7.331, -14.18], [-7.776, 6.662, -14.135], [-10.375, 6.006, -14.101], [1.84, 7.124, -13.515], [-7.005, 9.328, -13.473], [-4.443, 9.907, -13.458], [-0.765, 6.394, -13.454], [0.243, 2.069, -13.43], [-3.344, 5.534, -13.363], [-5.975, 4.692, -13.292], [-9.603, 8.603, -13.313], [2.298, 5.141, -12.044], [-2.633, 3.218, -12.005], [-4.074, 7.972, -11.897], [-1.444, 8.288, -11.93], [-0.288, 4.529, -11.866], [-7.677, 7.799, -11.74], [-7.642, 10.937, -11.683], [-7.758, 5.31, -11.595], [-10.801, 7.302, -11.563], [-4.81, 5.6, -11.356], [0.004, 4.48, -9.372], [-8.319, 4.548, -9.31], [-8.202, 10.373, -9.293], [-6.174, 8.702, -9.458], [-10.342, 8.808, -9.334], [-4.218, 4.714, -9.151], [-2.182, 3.09, -9.277], [-2.035, 8.907, -9.253], [0.005, 5.86, -7.301], [-8.285, 11.788, -7.284], [-8.312, 5.895, -7.244], [-2.093, 1.314, -7.352], [-4.185, 5.997, -7.133], [-2.053, 7.22, -7.281], [-6.255, 7.257, -7.277], [-10.377, 7.223, -7.261], [-8.311, 4.554, -5.194], [-4.156, 4.554, -5.194], [-8.311, 10.455, -5.194], [0.0, 4.554, -5.194], [-6.233, 8.852, -5.194], [-6.233, 2.951, -5.194], [2.078, 2.951, -5.194], [-2.078, 2.951, -5.194], [-8.311, 5.901, -3.117], [-6.233, 7.249, -3.117], [-4.156, 5.901, -3.117], [-2.078, 7.249, -3.117], [4.156, 5.901, -3.117], [-10.389, 7.249, -3.117], [0.0, 5.901, -3.117], [-2.078, 1.348, -3.117], [-8.311, 4.554, -1.039], [-4.156, 4.554, -1.039], [-8.311, 10.455, -1.039], [0.0, 4.554, -1.039], [-6.233, 8.852, -1.039], [-6.233, 2.951, -1.039], [2.078, 2.951, -1.039], [-2.078, 2.951, -1.039], [-8.311, 5.901, 1.039], [-6.233, 7.249, 1.039], [-4.156, 5.901, 1.039], [-2.078, 7.249, 1.039], [4.156, 5.901, 1.039], [-10.389, 7.249, 1.039], [0.0, 5.901, 1.039], [-2.078, 1.348, 1.039], [-8.311, 4.554, 3.117], [-4.156, 4.554, 3.117], [-8.311, 10.455, 3.117], [0.0, 4.554, 3.117], [-6.233, 8.852, 3.117], [-6.233, 2.951, 3.117], [2.078, 2.951, 3.117], [-2.078, 2.951, 3.117], [-8.311, 5.901, 5.194], [-6.233, 7.249, 5.194], [-4.156, 5.901, 5.194], [-2.078, 7.249, 5.194], [4.156, 5.901, 5.194], [-10.389, 7.249, 5.194], [0.0, 5.901, 5.194], [-2.078, 1.348, 5.194], [-4.139, 4.523, 7.234], [0.031, 4.532, 7.238], [-8.343, 4.523, 7.269], [-8.327, 10.471, 7.315], [-2.09, 8.868, 7.257], [-10.366, 8.823, 7.276], [-2.048, 2.939, 7.282], [-6.278, 8.837, 7.282], [0.003, 5.973, 9.214], [-4.177, 5.938, 9.224], [-8.307, 5.77, 9.385], [-8.311, 11.81, 9.406], [-2.085, 7.254, 9.344], [-6.286, 7.18, 9.344], [-10.35, 7.182, 9.366], [-2.061, 1.376, 9.439], [-0.014, 4.647, 11.23], [-4.215, 4.622, 11.264], [-10.422, 8.956, 11.257], [-2.112, 3.117, 11.408], [-8.295, 4.325, 11.439], [-8.197, 10.438, 11.507], [-1.983, 8.735, 11.503], [-6.243, 8.651, 11.502], [-10.282, 7.273, 13.402], [0.835, 5.114, 13.493], [-4.419, 5.474, 13.542], [-8.454, 5.386, 13.685], [-6.371, 7.016, 13.726], [-9.572, 9.809, 13.79], [-7.465, 11.004, 13.875], [-1.362, 7.832, 13.981], [-2.196, 2.689, 14.022], [2.187, 6.404, 15.316], [-6.737, 8.793, 15.39], [0.632, 1.234, 15.411], [-5.646, 4.087, 15.403], [-0.494, 5.792, 15.412], [-3.018, 4.822, 15.423], [-4.105, 9.389, 15.473], [-9.264, 7.868, 15.55], [-4.894, 6.793, 16.072], [1.379, 3.912, 16.13], [-3.794, 2.326, 16.17], [-7.425, 6.054, 16.188], [-10.038, 5.306, 16.23], [-2.396, 7.477, 16.223], [-1.109, 3.117, 16.234], [-8.562, 10.512, 16.282], [-4.36, 4.6, 17.732], [0.858, 6.031, 17.756], [-5.408, 8.968, 17.79], [-6.952, 3.854, 17.789], [-10.602, 7.556, 17.815], [-0.707, 0.901, 17.83], [-1.743, 5.296, 17.816], [-7.962, 8.261, 17.846], [-0.978, 7.895, 18.531], [-2.541, 2.738, 18.544], [-6.158, 6.417, 18.554], [-8.762, 5.694, 18.565], [2.658, 4.199, 18.581], [-3.59, 7.151, 18.58], [-7.195, 10.861, 18.613], [0.072, 3.472, 18.629], [-0.45, 5.696, 20.227], [-3.052, 4.941, 20.222], [2.137, 6.426, 20.238], [-6.682, 8.635, 20.247], [-5.642, 4.201, 20.21], [-9.287, 7.895, 20.243], [-4.09, 9.372, 20.222], [0.58, 1.258, 20.256], [-1.238, 3.106, 21.006], [-3.831, 2.367, 20.996], [1.362, 3.844, 21.028], [-7.451, 6.051, 20.989], [-2.265, 7.531, 20.98], [-10.056, 5.317, 21.013], [-4.861, 6.784, 21.001], [-8.509, 10.478, 21.009], [-1.742, 5.312, 22.645], [-4.334, 4.571, 22.649], [0.839, 6.054, 22.668], [-7.99, 8.265, 22.645], [-6.931, 3.839, 22.628], [-10.593, 7.528, 22.666], [-5.383, 9.004, 22.642], [-0.728, 0.888, 22.658], [0.062, 3.471, 23.429], [-2.538, 2.73, 23.432], [2.661, 4.207, 23.431], [-6.165, 6.425, 23.397], [-0.974, 7.895, 23.428], [-8.763, 5.685, 23.404], [-3.56, 7.159, 23.402], [-7.212, 10.847, 23.42]]}, "structure_relaxed_in_r2scan": {"lattice_angstrom": [[4.156, 5.901, 0.0], [-12.467, 5.901, 0.0], [-3.838, 5.257, 41.625]], "species": ["Ir", "Ir", "Ir", "Ir", "Ir", "Ir", "Ir", "Ir", "Mo", "Mo", "Mo", "Mo", "Mo", "Mo", "Mo", "Mo", "Mo", "Mo", "Mo", "Mo", "Mo", "Mo", "Mo", "Mo", "Ir", "Ir", "Ir", "Ir", "Ir", "Ir", "Ir", "Ir", "As", "As", "As", "As", "Al", "As", "Al", "Al", "As", "Al", "As", "As", "As", "In", "In", "As", "In", "In", "Al", "Al", "Al", "As", "Al", "As", "As", "As", "As", "As", "As", "As", "In", "In", "In", "In", "Al", "As", "Al", "As", "Al", "As", "Al", "As", "As", "As", "As", "As", "In", "In", "In", "In", "Al", "As", "Al", "As", "Al", "As", "Al", "As", "As", "As", "As", "As", "In", "In", "In", "In", "Al", "As", "Al", "As", "Al", "As", "Al", "As", "As", "As", "As", "As", "In", "In", "In", "In", "Al", "Al", "Al", "Al", "As", "As", "As", "As", "As", "As", "In", "In", "As", "As", "In", "In", "As", "Al", "Al", "Al", "As", "Ir", "Al", "As", "As", "Ir", "Ir", "Ir", "Ir", "Ir", "Ir", "Ir", "Ir", "Mo", "Mo", "Mo", "Mo", "Mo", "Mo", "Mo", "Mo", "Mo", "Mo", "Mo", "Mo", "Mo", "Mo", "Mo", "Mo", "Ir", "Ir", "Ir", "Ir", "Ir", "Ir", "Ir", "Ir", "Ir", "Ir", "Ir", "Ir", "Ir", "Ir", "Ir", "Ir", "Mo", "Mo", "Mo", "Mo", "Mo", "Mo", "Mo", "Mo", "Mo", "Mo", "Mo", "Mo", "Mo", "Mo", "Mo", "Mo", "Ir", "Ir", "Ir", "Ir", "Ir", "Ir", "Ir", "Ir"], "cartesian_positions_angstrom": [[-0.236, 4.119, -16.62], [-1.307, 8.55, -16.556], [-2.86, 3.399, -16.57], [-7.506, 11.511, -16.563], [2.359, 4.863, -16.582], [-3.916, 7.799, -16.534], [-6.508, 7.064, -16.54], [-9.091, 6.346, -16.521], [-2.051, 5.966, -15.866], [-1.041, 1.572, -15.878], [0.539, 6.703, -15.873], [-5.727, 9.676, -15.833], [-4.681, 5.243, -15.781], [-7.273, 4.504, -15.78], [-8.296, 8.902, -15.803], [-10.904, 8.172, -15.786], [-2.631, 8.096, -14.239], [-1.509, 3.771, -14.277], [1.078, 4.541, -14.257], [-8.806, 11.158, -14.256], [-4.125, 3.007, -14.259], [-5.199, 7.334, -14.176], [-7.775, 6.67, -14.131], [-10.354, 5.97, -14.133], [1.851, 7.101, -13.55], [-7.018, 9.384, -13.484], [-4.436, 9.939, -13.465], [-0.761, 6.38, -13.477], [0.252, 2.024, -13.462], [-3.328, 5.506, -13.375], [-5.959, 4.685, -13.286], [-9.609, 8.592, -13.325], [2.274, 5.159, -12.006], [-2.645, 3.162, -11.989], [-4.012, 7.966, -11.906], [-1.392, 8.308, -11.922], [-0.302, 4.523, -11.866], [-7.645, 7.839, -11.739], [-7.665, 11.013, -11.668], [-7.739, 5.351, -11.6], [-10.786, 7.337, -11.527], [-4.815, 5.628, -11.356], [-0.029, 4.516, -9.372], [-8.33, 4.552, -9.331], [-8.201, 10.399, -9.283], [-6.193, 8.708, -9.458], [-10.361, 8.867, -9.361], [-4.217, 4.694, -9.163], [-2.177, 3.059, -9.277], [-2.057, 8.911, -9.268], [-0.012, 5.875, -7.302], [-8.271, 11.8, -7.283], [-8.316, 5.896, -7.264], [-2.092, 1.312, -7.321], [-4.192, 5.988, -7.158], [-2.069, 7.234, -7.275], [-6.26, 7.258, -7.262], [-10.372, 7.258, -7.276], [-8.311, 4.554, -5.194], [-4.156, 4.554, -5.194], [-8.311, 10.455, -5.194], [0.0, 4.554, -5.194], [-6.233, 8.852, -5.194], [-6.233, 2.951, -5.194], [2.078, 2.951, -5.194], [-2.078, 2.951, -5.194], [-8.311, 5.901, -3.117], [-6.233, 7.249, -3.117], [-4.156, 5.901, -3.117], [-2.078, 7.249, -3.117], [4.156, 5.901, -3.117], [-10.389, 7.249, -3.117], [0.0, 5.901, -3.117], [-2.078, 1.348, -3.117], [-8.311, 4.554, -1.039], [-4.156, 4.554, -1.039], [-8.311, 10.455, -1.039], [0.0, 4.554, -1.039], [-6.233, 8.852, -1.039], [-6.233, 2.951, -1.039], [2.078, 2.951, -1.039], [-2.078, 2.951, -1.039], [-8.311, 5.901, 1.039], [-6.233, 7.249, 1.039], [-4.156, 5.901, 1.039], [-2.078, 7.249, 1.039], [4.156, 5.901, 1.039], [-10.389, 7.249, 1.039], [0.0, 5.901, 1.039], [-2.078, 1.348, 1.039], [-8.311, 4.554, 3.117], [-4.156, 4.554, 3.117], [-8.311, 10.455, 3.117], [0.0, 4.554, 3.117], [-6.233, 8.852, 3.117], [-6.233, 2.951, 3.117], [2.078, 2.951, 3.117], [-2.078, 2.951, 3.117], [-8.311, 5.901, 5.194], [-6.233, 7.249, 5.194], [-4.156, 5.901, 5.194], [-2.078, 7.249, 5.194], [4.156, 5.901, 5.194], [-10.389, 7.249, 5.194], [0.0, 5.901, 5.194], [-2.078, 1.348, 5.194], [-4.132, 4.531, 7.237], [0.036, 4.539, 7.244], [-8.334, 4.522, 7.259], [-8.323, 10.472, 7.302], [-2.08, 8.863, 7.275], [-10.362, 8.817, 7.292], [-2.044, 2.937, 7.298], [-6.272, 8.837, 7.29], [0.013, 5.958, 9.251], [-4.166, 5.936, 9.252], [-8.3, 5.764, 9.392], [-8.321, 11.792, 9.415], [-2.071, 7.257, 9.349], [-6.276, 7.179, 9.328], [-10.354, 7.167, 9.358], [-2.058, 1.379, 9.434], [-0.019, 4.645, 11.279], [-4.196, 4.64, 11.294], [-10.426, 8.958, 11.24], [-2.11, 3.094, 11.441], [-8.296, 4.338, 11.448], [-8.202, 10.413, 11.486], [-1.967, 8.754, 11.519], [-6.242, 8.636, 11.508], [-10.276, 7.245, 13.397], [0.849, 5.08, 13.553], [-4.418, 5.467, 13.585], [-8.449, 5.404, 13.683], [-6.377, 7.007, 13.694], [-9.545, 9.79, 13.784], [-7.494, 11.057, 13.856], [-1.339, 7.83, 13.98], [-2.22, 2.643, 14.038], [2.178, 6.394, 15.366], [-6.73, 8.79, 15.388], [0.616, 1.246, 15.446], [-5.654, 4.123, 15.388], [-0.504, 5.777, 15.429], [-3.003, 4.826, 15.432], [-4.089, 9.426, 15.465], [-9.279, 7.892, 15.563], [-4.911, 6.793, 16.091], [1.383, 3.912, 16.159], [-3.83, 2.346, 16.165], [-7.46, 6.068, 16.21], [-10.05, 5.275, 16.214], [-2.428, 7.472, 16.203], [-1.092, 3.127, 16.222], [-8.554, 10.493, 16.28], [-4.357, 4.621, 17.736], [0.856, 6.036, 17.765], [-5.409, 9.011, 17.783], [-6.955, 3.856, 17.835], [-10.596, 7.54, 17.804], [-0.733, 0.898, 17.864], [-1.748, 5.317, 17.878], [-7.959, 8.279, 17.858], [-0.983, 7.912, 18.499], [-2.548, 2.726, 18.516], [-6.161, 6.428, 18.521], [-8.772, 5.709, 18.549], [2.654, 4.212, 18.568], [-3.592, 7.156, 18.566], [-7.195, 10.866, 18.581], [0.073, 3.478, 18.598], [-0.458, 5.7, 20.238], [-3.055, 4.94, 20.219], [2.13, 6.43, 20.246], [-6.681, 8.64, 20.238], [-5.642, 4.216, 20.206], [-9.289, 7.908, 20.245], [-4.093, 9.394, 20.22], [0.578, 1.258, 20.254], [-1.239, 3.106, 20.987], [-3.834, 2.369, 20.981], [1.354, 3.838, 21.01], [-7.455, 6.061, 20.967], [-2.274, 7.543, 20.96], [-10.063, 5.331, 21.002], [-4.864, 6.798, 20.978], [-8.516, 10.487, 20.994], [-1.752, 5.324, 22.618], [-4.342, 4.579, 22.625], [0.842, 6.062, 22.651], [-7.999, 8.278, 22.623], [-6.944, 3.832, 22.595], [-10.598, 7.545, 22.652], [-5.389, 9.006, 22.618], [-0.724, 0.886, 22.636], [0.06, 3.486, 23.405], [-2.534, 2.737, 23.393], [2.663, 4.214, 23.399], [-6.171, 6.428, 23.361], [-0.973, 7.901, 23.389], [-8.766, 5.694, 23.362], [-3.561, 7.161, 23.361], [-7.211, 10.852, 23.389]]}}, {"contact_face": "(101)", "contact_strains_percent": [6.9, -4.8], "area_angstrom2": 73.6, "formula": "Al22As40In20Ir40Mo32", "electron_barrier_eV": 0.38, "hole_barrier_eV": 0.98, "interface_energy_J_per_m2": 1.0, "rough_electron_barriers_at_the_semiconductors_upper_and_lower_faces_from_the_field_in_its_middle_eV": [0.48, 0.29], "k_mesh": [4, 2, 1], "largest_force_eV_per_angstrom": 0.103, "relaxation_settled": true, "thickest_mixed_layer_angstrom": 0.0, "contact_atoms": 72, "contact_atoms_over_3.6_angstrom_from_the_semiconductors": 42, "structure_from_the_learned_potential": {"lattice_angstrom": [[0.0, 5.901, 0.0], [-12.467, 0.0, 0.0], [-5.918, -0.045, 41.815]], "species": ["Ir", "Ir", "Ir", "Ir", "Mo", "Mo", "Mo", "Mo", "Mo", "Mo", "Mo", "Mo", "Ir", "Ir", "Ir", "Ir", "Ir", "Ir", "Ir", "Ir", "Al", "As", "Al", "Al", "As", "Al", "As", "In", "As", "In", "As", "As", "In", "In", "Al", "Al", "Al", "As", "As", "As", "As", "As", "As", "In", "In", "In", "Al", "As", "Al", "As", "Al", "As", "As", "As", "As", "In", "In", "In", "Al", "As", "Al", "As", "Al", "As", "As", "As", "As", "In", "In", "In", "Al", "As", "Al", "As", "Al", "As", "As", "As", "As", "In", "In", "In", "Al", "As", "As", "Al", "Al", "As", "In", "In", "As", "As", "As", "In", "In", "Al", "Al", "As", "As", "Al", "As", "As", "Ir", "Ir", "Ir", "Ir", "Ir", "Ir", "Ir", "Ir", "Mo", "Mo", "Mo", "Mo", "Mo", "Mo", "Mo", "Mo", "Ir", "Ir", "Ir", "Ir", "Ir", "Ir", "Ir", "Ir", "Mo", "Mo", "Mo", "Mo", "Mo", "Mo", "Mo", "Mo", "Ir", "Ir", "Ir", "Ir", "Ir", "Ir", "Ir", "Ir", "Mo", "Mo", "Mo", "Mo", "Mo", "Mo", "Mo", "Mo", "Ir", "Ir", "Ir", "Ir"], "cartesian_positions_angstrom": [[-1.917, 3.4, -16.302], [-1.912, 0.439, -16.3], [-8.164, 0.451, -16.294], [-8.159, 3.393, -16.293], [-6.216, 1.919, -15.241], [-12.511, 1.922, -15.148], [-6.234, 4.873, -15.179], [-12.494, 4.863, -15.104], [-3.653, 1.922, -14.886], [-3.664, 4.874, -14.888], [-9.908, 4.853, -14.797], [-9.914, 1.944, -14.75], [-7.855, 0.472, -13.49], [-7.848, 3.365, -13.459], [-1.896, 0.438, -13.37], [-1.909, 3.402, -13.352], [-5.02, 3.384, -13.103], [-5.033, 0.446, -13.078], [-11.542, 0.457, -13.026], [-11.564, 3.377, -13.018], [-9.583, 4.885, -12.147], [-9.673, 1.89, -12.077], [-6.694, 4.889, -11.828], [-3.464, 4.849, -11.794], [-6.62, 1.914, -11.777], [-0.571, 4.899, -11.664], [-0.587, 1.895, -11.655], [-3.46, 1.834, -11.393], [-8.269, 4.792, -9.641], [-10.348, 3.027, -9.502], [-4.093, 4.579, -9.297], [-0.115, 4.477, -9.255], [-6.256, 3.007, -9.255], [-2.119, 2.778, -9.135], [-8.328, 5.892, -7.332], [-12.424, 5.884, -7.259], [-4.152, 5.887, -7.249], [-10.363, 1.383, -7.387], [-6.249, 1.321, -7.274], [-2.053, 1.222, -7.127], [-8.311, 4.554, -5.194], [-4.156, 4.554, -5.194], [0.0, 4.554, -5.194], [-10.389, 2.951, -5.194], [-6.233, 2.951, -5.194], [-2.078, 2.951, -5.194], [-8.311, 0.0, -3.117], [-10.389, 1.348, -3.117], [-4.156, 0.0, -3.117], [-6.233, 1.348, -3.117], [0.0, 0.0, -3.117], [-2.078, 1.348, -3.117], [-8.311, 4.554, -1.039], [-4.156, 4.554, -1.039], [0.0, 4.554, -1.039], [-10.389, 2.951, -1.039], [-6.233, 2.951, -1.039], [-2.078, 2.951, -1.039], [-8.311, 0.0, 1.039], [-10.389, 1.348, 1.039], [-4.156, 0.0, 1.039], [-6.233, 1.348, 1.039], [0.0, 0.0, 1.039], [-2.078, 1.348, 1.039], [-8.311, 4.554, 3.117], [-4.156, 4.554, 3.117], [0.0, 4.554, 3.117], [-10.389, 2.951, 3.117], [-6.233, 2.951, 3.117], [-2.078, 2.951, 3.117], [-8.311, 0.0, 5.194], [-10.389, 1.348, 5.194], [-4.156, 0.0, 5.194], [-6.233, 1.348, 5.194], [0.0, 0.0, 5.194], [-2.078, 1.348, 5.194], [-8.316, 4.534, 7.246], [-0.04, 4.56, 7.292], [-4.125, 4.578, 7.311], [-6.215, 2.99, 7.224], [-10.412, 2.978, 7.239], [-2.09, 2.916, 7.313], [-8.316, 5.829, 9.328], [-10.375, 1.256, 9.24], [-6.285, 1.31, 9.233], [-12.471, 5.912, 9.367], [-4.182, 5.974, 9.379], [-2.077, 1.407, 9.507], [-6.152, 2.89, 11.257], [-10.384, 2.804, 11.279], [-8.304, 4.427, 11.363], [-12.299, 4.604, 11.431], [-4.3, 4.744, 11.484], [-2.121, 3.229, 11.457], [-5.123, 1.8, 13.583], [-11.336, 4.858, 13.769], [-8.406, 4.836, 13.82], [-8.376, 1.86, 13.817], [-11.321, 1.882, 13.773], [-5.206, 4.817, 13.94], [-2.26, 6.017, 14.085], [-2.251, 3.478, 14.17], [-6.915, 3.359, 15.235], [-6.909, 0.383, 15.226], [-9.846, 3.338, 15.377], [-9.854, 0.428, 15.349], [-0.151, 3.337, 15.286], [-0.171, 0.42, 15.282], [-4.124, 3.34, 15.676], [-4.116, 0.392, 15.681], [-2.009, 4.884, 16.705], [-2.005, 1.849, 16.721], [-8.214, 4.823, 17.019], [-8.222, 1.872, 17.038], [-5.664, 1.88, 17.347], [-5.651, 4.82, 17.359], [-11.848, 4.833, 17.312], [-11.832, 1.876, 17.344], [-3.729, 0.411, 18.434], [-3.724, 3.341, 18.433], [-9.96, 0.393, 18.439], [-9.963, 3.363, 18.443], [-1.097, 0.405, 18.871], [-7.328, 0.398, 19.045], [-1.092, 3.347, 18.866], [-7.332, 3.354, 19.043], [-11.638, 4.825, 20.069], [-5.356, 4.822, 20.099], [-11.639, 1.874, 20.071], [-5.359, 1.877, 20.093], [-2.802, 4.823, 20.575], [-9.046, 4.829, 20.627], [-2.8, 1.878, 20.581], [-9.046, 1.874, 20.627], [-0.884, 0.399, 21.697], [-7.092, 0.4, 21.757], [-0.882, 3.356, 21.697], [-7.093, 3.353, 21.756], [-10.721, 0.4, 22.198], [-4.458, 0.4, 22.226], [-10.721, 3.353, 22.199], [-4.459, 3.352, 22.225], [-8.763, 4.826, 23.328], [-2.535, 4.825, 23.354], [-8.767, 1.873, 23.33], [-2.536, 1.872, 23.354], [0.024, 4.829, 23.852], [-6.187, 4.827, 23.881], [0.026, 1.875, 23.843], [-6.193, 1.875, 23.878], [-10.479, 0.4, 24.919], [-4.261, 0.405, 25.006], [-10.48, 3.355, 24.92], [-4.261, 3.348, 24.998]]}, "structure_relaxed_in_r2scan": {"lattice_angstrom": [[0.0, 5.901, 0.0], [-12.467, 0.0, 0.0], [-5.909, -0.004, 41.803]], "species": ["Ir", "Ir", "Ir", "Ir", "Mo", "Mo", "Mo", "Mo", "Mo", "Mo", "Mo", "Mo", "Ir", "Ir", "Ir", "Ir", "Ir", "Ir", "Ir", "Ir", "Al", "As", "Al", "Al", "As", "Al", "As", "In", "As", "In", "As", "As", "In", "In", "Al", "Al", "Al", "As", "As", "As", "As", "As", "As", "In", "In", "In", "Al", "As", "Al", "As", "Al", "As", "As", "As", "As", "In", "In", "In", "Al", "As", "Al", "As", "Al", "As", "As", "As", "As", "In", "In", "In", "Al", "As", "Al", "As", "Al", "As", "As", "As", "As", "In", "In", "In", "Al", "As", "As", "Al", "Al", "As", "In", "In", "As", "As", "As", "In", "In", "Al", "Al", "As", "As", "Al", "As", "As", "Ir", "Ir", "Ir", "Ir", "Ir", "Ir", "Ir", "Ir", "Mo", "Mo", "Mo", "Mo", "Mo", "Mo", "Mo", "Mo", "Ir", "Ir", "Ir", "Ir", "Ir", "Ir", "Ir", "Ir", "Mo", "Mo", "Mo", "Mo", "Mo", "Mo", "Mo", "Mo", "Ir", "Ir", "Ir", "Ir", "Ir", "Ir", "Ir", "Ir", "Mo", "Mo", "Mo", "Mo", "Mo", "Mo", "Mo", "Mo", "Ir", "Ir", "Ir", "Ir"], "cartesian_positions_angstrom": [[-1.9, 3.365, -16.309], [-1.886, 0.395, -16.31], [-8.151, 0.406, -16.292], [-8.146, 3.35, -16.287], [-6.183, 1.877, -15.165], [-12.505, 1.893, -15.063], [-6.198, 4.831, -15.115], [-12.484, 4.813, -15.045], [-3.63, 1.878, -14.892], [-3.637, 4.833, -14.879], [-9.877, 4.816, -14.758], [-9.901, 1.905, -14.721], [-7.842, 0.436, -13.503], [-7.838, 3.316, -13.454], [-1.872, 0.394, -13.349], [-1.872, 3.354, -13.325], [-4.994, 3.336, -13.11], [-5.015, 0.425, -13.092], [-11.528, 0.416, -13.02], [-11.54, 3.349, -12.988], [-9.556, 4.875, -12.125], [-9.65, 1.83, -12.024], [-6.681, 4.861, -11.868], [-3.432, 4.814, -11.824], [-6.594, 1.89, -11.749], [-0.556, 4.873, -11.65], [-0.53, 1.844, -11.591], [-3.418, 1.782, -11.368], [-8.257, 4.756, -9.649], [-10.394, 3.016, -9.545], [-4.114, 4.637, -9.305], [-0.144, 4.473, -9.239], [-6.221, 2.994, -9.258], [-2.2, 2.804, -9.099], [-8.335, 5.891, -7.348], [-12.437, 5.892, -7.267], [-4.162, 5.902, -7.245], [-10.378, 1.387, -7.396], [-6.258, 1.328, -7.261], [-2.064, 1.229, -7.104], [-8.311, 4.554, -5.194], [-4.156, 4.554, -5.194], [0.0, 4.554, -5.194], [-10.389, 2.951, -5.194], [-6.233, 2.951, -5.194], [-2.078, 2.951, -5.194], [-8.311, 0.0, -3.117], [-10.389, 1.348, -3.117], [-4.156, 0.0, -3.117], [-6.233, 1.348, -3.117], [0.0, 0.0, -3.117], [-2.078, 1.348, -3.117], [-8.311, 4.554, -1.039], [-4.156, 4.554, -1.039], [0.0, 4.554, -1.039], [-10.389, 2.951, -1.039], [-6.233, 2.951, -1.039], [-2.078, 2.951, -1.039], [-8.311, 0.0, 1.039], [-10.389, 1.348, 1.039], [-4.156, 0.0, 1.039], [-6.233, 1.348, 1.039], [0.0, 0.0, 1.039], [-2.078, 1.348, 1.039], [-8.311, 4.554, 3.117], [-4.156, 4.554, 3.117], [0.0, 4.554, 3.117], [-10.389, 2.951, 3.117], [-6.233, 2.951, 3.117], [-2.078, 2.951, 3.117], [-8.311, 0.0, 5.194], [-10.389, 1.348, 5.194], [-4.156, 0.0, 5.194], [-6.233, 1.348, 5.194], [0.0, 0.0, 5.194], [-2.078, 1.348, 5.194], [-8.314, 4.54, 7.245], [-0.029, 4.56, 7.288], [-4.108, 4.569, 7.296], [-6.21, 3.003, 7.218], [-10.402, 2.976, 7.252], [-2.071, 2.906, 7.328], [-8.291, 5.841, 9.342], [-10.359, 1.26, 9.246], [-6.26, 1.316, 9.199], [-12.45, 5.907, 9.38], [-4.171, 5.964, 9.37], [-2.062, 1.4, 9.512], [-6.103, 2.885, 11.237], [-10.366, 2.833, 11.262], [-8.279, 4.435, 11.364], [-12.306, 4.6, 11.45], [-4.311, 4.803, 11.505], [-2.15, 3.254, 11.468], [-5.153, 1.792, 13.591], [-11.343, 4.866, 13.78], [-8.414, 4.837, 13.823], [-8.353, 1.846, 13.789], [-11.316, 1.883, 13.744], [-5.264, 4.812, 13.993], [-2.254, 5.994, 14.154], [-2.251, 3.427, 14.194], [-6.958, 3.348, 15.27], [-6.95, 0.386, 15.269], [-9.859, 3.33, 15.311], [-9.863, 0.433, 15.297], [-0.135, 3.337, 15.314], [-0.159, 0.424, 15.313], [-4.143, 3.341, 15.7], [-4.124, 0.385, 15.703], [-2.008, 4.857, 16.716], [-2.014, 1.882, 16.712], [-8.265, 4.816, 17.044], [-8.272, 1.878, 17.049], [-5.722, 1.877, 17.291], [-5.712, 4.819, 17.301], [-11.827, 4.819, 17.33], [-11.816, 1.862, 17.383], [-3.761, 0.404, 18.441], [-3.755, 3.343, 18.448], [-9.955, 0.403, 18.501], [-9.961, 3.345, 18.505], [-1.114, 0.394, 18.849], [-7.301, 0.4, 19.027], [-1.109, 3.356, 18.849], [-7.307, 3.348, 19.023], [-11.657, 4.819, 20.13], [-5.354, 4.824, 20.141], [-11.669, 1.876, 20.129], [-5.348, 1.876, 20.143], [-2.829, 4.823, 20.519], [-9.05, 4.828, 20.621], [-2.83, 1.875, 20.519], [-9.053, 1.87, 20.618], [-0.908, 0.399, 21.717], [-7.098, 0.402, 21.754], [-0.909, 3.352, 21.718], [-7.101, 3.348, 21.75], [-10.711, 0.401, 22.212], [-4.43, 0.402, 22.241], [-10.711, 3.353, 22.213], [-4.432, 3.35, 22.24], [-8.758, 4.824, 23.362], [-2.526, 4.827, 23.418], [-8.753, 1.875, 23.372], [-2.518, 1.875, 23.424], [0.012, 4.828, 23.808], [-6.186, 4.821, 23.815], [0.012, 1.873, 23.804], [-6.191, 1.88, 23.825], [-10.489, 0.395, 24.957], [-4.276, 0.398, 25.042], [-10.494, 3.353, 24.954], [-4.27, 3.349, 25.041]]}}, {"contact_face": "(011)", "contact_strains_percent": [3.4, -3.6], "area_angstrom2": 98.1, "formula": "Al24As48In24Ir50Mo45", "electron_barrier_eV": 0.47, "hole_barrier_eV": 0.89, "interface_energy_J_per_m2": 1.44, "k_mesh": [4, 2, 1], "largest_force_eV_per_angstrom": 0.11, "relaxation_settled": true, "thickest_mixed_layer_angstrom": 1.5, "contact_atoms": 95, "contact_atoms_over_3.6_angstrom_from_the_semiconductors": 58, "structure_from_the_learned_potential": {"lattice_angstrom": [[4.156, 5.901, 0.0], [-12.467, 5.901, 0.0], [-5.624, 0.03, 39.148]], "species": ["Mo", "Mo", "Mo", "Mo", "Ir", "Ir", "Ir", "Ir", "Mo", "Mo", "Mo", "Ir", "Ir", "Ir", "Ir", "Mo", "Ir", "Ir", "Ir", "Mo", "Ir", "Mo", "Mo", "Mo", "Al", "Mo", "Mo", "Ir", "Ir", "Ir", "Ir", "Mo", "Al", "As", "Al", "Ir", "As", "Al", "As", "As", "As", "As", "As", "In", "As", "In", "In", "In", "Al", "Al", "Al", "Al", "As", "As", "As", "As", "As", "As", "As", "As", "In", "In", "In", "In", "Al", "As", "Al", "As", "Al", "As", "Al", "As", "As", "As", "As", "As", "In", "In", "In", "In", "Al", "As", "Al", "As", "Al", "As", "Al", "As", "As", "As", "As", "As", "In", "In", "In", "In", "Al", "As", "Al", "As", "Al", "As", "Al", "As", "As", "As", "As", "In", "As", "In", "In", "In", "Al", "As", "Al", "Al", "As", "As", "Al", "As", "As", "As", "In", "In", "Ir", "As", "As", "In", "In", "Ir", "Ir", "Mo", "Ir", "Ir", "Mo", "Mo", "Ir", "Ir", "Ir", "Ir", "Mo", "Mo", "Mo", "Ir", "Mo", "Mo", "Mo", "Mo", "Ir", "Ir", "Ir", "Ir", "Ir", "Mo", "Ir", "Ir", "Mo", "Mo", "Mo", "Mo", "Mo", "Mo", "Mo", "Ir", "Ir", "Ir", "Ir", "Mo", "Mo", "Mo", "Mo", "Ir", "Ir", "Ir", "Ir", "Mo", "Mo", "Mo", "Mo", "Ir", "Ir", "Ir", "Ir", "Mo", "Mo", "Mo", "Mo", "Ir", "Ir", "Ir", "Ir"], "cartesian_positions_angstrom": [[0.95, 4.465, -16.368], [-4.236, 2.998, -16.353], [-10.457, 5.952, -16.321], [-5.292, 7.421, -16.328], [-1.651, 3.686, -16.358], [-8.911, 11.071, -16.358], [-2.7, 8.114, -16.351], [-7.875, 6.66, -16.322], [-6.125, 4.768, -15.583], [0.15, 1.837, -15.54], [-0.906, 6.216, -15.511], [-3.525, 5.525, -15.501], [-9.743, 8.495, -15.493], [1.685, 7.028, -15.478], [-4.547, 9.972, -15.475], [-7.113, 9.198, -15.459], [-1.333, 8.4, -14.077], [-7.598, 11.482, -14.012], [-0.342, 4.056, -13.984], [2.186, 4.844, -14.035], [-6.631, 7.032, -13.9], [-2.998, 3.268, -13.958], [-9.169, 6.306, -13.916], [-4.06, 7.784, -13.942], [-4.865, 5.28, -13.205], [1.338, 2.161, -13.2], [-5.9, 9.626, -13.184], [-7.291, 4.271, -13.159], [-2.263, 5.864, -13.123], [-8.511, 9.026, -13.112], [-1.16, 1.466, -13.074], [0.304, 6.582, -13.075], [-8.632, 11.243, -11.781], [-2.488, 7.955, -11.766], [-1.159, 4.112, -11.697], [-4.604, 3.406, -11.682], [-5.622, 7.578, -11.64], [-7.617, 5.85, -11.399], [-9.465, 7.471, -11.448], [-2.678, 1.937, -11.206], [-4.067, 4.716, -9.497], [0.041, 4.497, -9.486], [-8.312, 10.598, -9.392], [-6.136, 9.108, -9.451], [-8.136, 4.686, -9.248], [-10.31, 8.853, -9.316], [-1.961, 8.945, -9.192], [-2.114, 3.113, -8.828], [-0.048, 5.816, -7.327], [-4.249, 5.897, -7.32], [-8.266, 11.805, -7.248], [-8.248, 5.977, -7.205], [-6.22, 7.384, -7.381], [-2.098, 7.177, -7.301], [-10.362, 7.251, -7.261], [2.057, 7.098, -7.147], [-8.311, 4.554, -5.194], [-4.156, 4.554, -5.194], [-8.311, 10.455, -5.194], [0.0, 4.554, -5.194], [-6.233, 8.852, -5.194], [-6.233, 2.951, -5.194], [2.078, 2.951, -5.194], [-2.078, 2.951, -5.194], [-8.311, 5.901, -3.117], [-6.233, 7.249, -3.117], [-4.156, 5.901, -3.117], [-2.078, 7.249, -3.117], [4.156, 5.901, -3.117], [-10.389, 7.249, -3.117], [0.0, 5.901, -3.117], [-2.078, 1.348, -3.117], [-8.311, 4.554, -1.039], [-4.156, 4.554, -1.039], [-8.311, 10.455, -1.039], [0.0, 4.554, -1.039], [-6.233, 8.852, -1.039], [-6.233, 2.951, -1.039], [2.078, 2.951, -1.039], [-2.078, 2.951, -1.039], [-8.311, 5.901, 1.039], [-6.233, 7.249, 1.039], [-4.156, 5.901, 1.039], [-2.078, 7.249, 1.039], [4.156, 5.901, 1.039], [-10.389, 7.249, 1.039], [0.0, 5.901, 1.039], [-2.078, 1.348, 1.039], [-8.311, 4.554, 3.117], [-4.156, 4.554, 3.117], [-8.311, 10.455, 3.117], [0.0, 4.554, 3.117], [-6.233, 8.852, 3.117], [-6.233, 2.951, 3.117], [2.078, 2.951, 3.117], [-2.078, 2.951, 3.117], [-8.311, 5.901, 5.194], [-6.233, 7.249, 5.194], [-4.156, 5.901, 5.194], [-2.078, 7.249, 5.194], [4.156, 5.901, 5.194], [-10.389, 7.249, 5.194], [0.0, 5.901, 5.194], [-2.078, 1.348, 5.194], [-4.112, 4.532, 7.186], [0.038, 4.471, 7.23], [-8.333, 4.641, 7.323], [-2.094, 8.992, 7.154], [-8.359, 10.397, 7.314], [-2.056, 2.934, 7.246], [-6.213, 8.921, 7.251], [-10.401, 8.712, 7.414], [-4.125, 6.096, 9.044], [-1.976, 7.29, 9.097], [-0.023, 5.816, 9.258], [-8.353, 6.103, 9.345], [-2.09, 1.235, 9.248], [-6.206, 7.343, 9.367], [-8.331, 11.663, 9.439], [-10.513, 7.244, 9.692], [-3.639, 4.903, 11.133], [-0.162, 4.57, 11.446], [-1.943, 2.505, 11.478], [-2.475, 7.792, 11.563], [-5.374, 6.691, 11.652], [-7.675, 5.75, 11.801], [-8.634, 10.543, 11.853], [-10.708, 7.598, 12.504], [-5.547, 9.095, 12.694], [-1.958, 5.364, 13.018], [-8.071, 8.266, 13.096], [0.714, 6.113, 13.245], [-7.174, 3.834, 13.261], [-0.798, 0.81, 13.243], [-4.604, 4.535, 13.342], [-0.115, 3.452, 13.998], [-9.123, 5.712, 13.922], [2.426, 4.17, 13.961], [-3.893, 7.058, 14.032], [-2.773, 2.69, 14.017], [-7.331, 10.834, 14.105], [-1.206, 7.828, 14.138], [-6.393, 6.353, 14.144], [-0.68, 5.615, 15.522], [-9.529, 7.891, 15.483], [-3.294, 4.926, 15.541], [1.918, 6.384, 15.544], [-4.35, 9.367, 15.577], [-6.926, 8.58, 15.58], [0.37, 1.2, 15.61], [-5.903, 4.154, 15.642], [-1.499, 3.072, 16.386], [-8.778, 10.431, 16.385], [1.098, 3.747, 16.342], [-2.556, 7.463, 16.414], [-7.786, 5.993, 16.417], [-4.084, 2.274, 16.41], [-5.139, 6.704, 16.423], [-10.318, 5.242, 16.477], [-0.974, 0.867, 17.948], [-2.015, 5.275, 17.99], [-7.246, 3.783, 17.974], [-8.284, 8.232, 17.904], [-10.828, 7.474, 17.978], [0.596, 5.978, 17.965], [-4.604, 4.5, 17.995], [-5.662, 8.92, 17.985], [2.365, 4.111, 18.824], [-2.821, 2.628, 18.84], [-3.88, 7.051, 18.846], [-9.075, 5.577, 18.844], [-0.241, 3.406, 18.821], [-1.287, 7.814, 18.826], [-6.502, 6.342, 18.829], [-7.533, 10.775, 18.825], [0.29, 1.207, 20.366], [-0.741, 5.626, 20.366], [-5.948, 4.145, 20.374], [-6.996, 8.57, 20.363], [-9.572, 7.811, 20.379], [1.87, 6.33, 20.384], [-3.326, 4.856, 20.384], [-4.378, 9.272, 20.38], [-8.835, 10.355, 21.237], [-1.558, 2.973, 21.207], [-2.606, 7.399, 21.217], [-7.804, 5.925, 21.262], [1.028, 3.756, 21.241], [-4.163, 2.266, 21.228], [-5.217, 6.694, 21.237], [-10.409, 5.222, 21.226]]}, "structure_relaxed_in_r2scan": {"lattice_angstrom": [[4.156, 5.901, 0.0], [-12.467, 5.901, 0.0], [-5.591, 0.055, 39.162]], "species": ["Mo", "Mo", "Mo", "Mo", "Ir", "Ir", "Ir", "Ir", "Mo", "Mo", "Mo", "Ir", "Ir", "Ir", "Ir", "Mo", "Ir", "Ir", "Ir", "Mo", "Ir", "Mo", "Mo", "Mo", "Al", "Mo", "Mo", "Ir", "Ir", "Ir", "Ir", "Mo", "Al", "As", "Al", "Ir", "As", "Al", "As", "As", "As", "As", "As", "In", "As", "In", "In", "In", "Al", "Al", "Al", "Al", "As", "As", "As", "As", "As", "As", "As", "As", "In", "In", "In", "In", "Al", "As", "Al", "As", "Al", "As", "Al", "As", "As", "As", "As", "As", "In", "In", "In", "In", "Al", "As", "Al", "As", "Al", "As", "Al", "As", "As", "As", "As", "As", "In", "In", "In", "In", "Al", "As", "Al", "As", "Al", "As", "Al", "As", "As", "As", "As", "In", "As", "In", "In", "In", "Al", "As", "Al", "Al", "As", "As", "Al", "As", "As", "As", "In", "In", "Ir", "As", "As", "In", "In", "Ir", "Ir", "Mo", "Ir", "Ir", "Mo", "Mo", "Ir", "Ir", "Ir", "Ir", "Mo", "Mo", "Mo", "Ir", "Mo", "Mo", "Mo", "Mo", "Ir", "Ir", "Ir", "Ir", "Ir", "Mo", "Ir", "Ir", "Mo", "Mo", "Mo", "Mo", "Mo", "Mo", "Mo", "Ir", "Ir", "Ir", "Ir", "Mo", "Mo", "Mo", "Mo", "Ir", "Ir", "Ir", "Ir", "Mo", "Mo", "Mo", "Mo", "Ir", "Ir", "Ir", "Ir", "Mo", "Mo", "Mo", "Mo", "Ir", "Ir", "Ir", "Ir"], "cartesian_positions_angstrom": [[0.935, 4.421, -16.405], [-4.271, 2.969, -16.397], [-10.484, 5.964, -16.368], [-5.322, 7.42, -16.385], [-1.67, 3.684, -16.371], [-8.927, 11.045, -16.395], [-2.711, 8.088, -16.39], [-7.873, 6.593, -16.354], [-6.122, 4.698, -15.583], [0.103, 1.831, -15.577], [-0.928, 6.221, -15.524], [-3.582, 5.528, -15.538], [-9.754, 8.463, -15.527], [1.648, 7.008, -15.497], [-4.578, 9.955, -15.503], [-7.13, 9.177, -15.479], [-1.357, 8.369, -14.101], [-7.585, 11.47, -14.062], [-0.312, 4.032, -14.003], [2.194, 4.86, -14.06], [-6.633, 7.039, -13.955], [-3.029, 3.268, -13.971], [-9.167, 6.283, -13.945], [-4.063, 7.78, -13.994], [-4.872, 5.248, -13.193], [1.362, 2.102, -13.258], [-5.916, 9.648, -13.234], [-7.289, 4.236, -13.161], [-2.294, 5.829, -13.168], [-8.549, 9.064, -13.117], [-1.183, 1.46, -13.102], [0.28, 6.524, -13.14], [-8.561, 11.27, -11.79], [-2.558, 7.883, -11.778], [-1.16, 4.134, -11.722], [-4.699, 3.33, -11.686], [-5.695, 7.596, -11.677], [-7.646, 5.851, -11.427], [-9.49, 7.501, -11.427], [-2.715, 1.936, -11.236], [-4.044, 4.733, -9.511], [0.033, 4.504, -9.474], [-8.299, 10.617, -9.387], [-6.146, 9.104, -9.441], [-8.13, 4.678, -9.264], [-10.3, 8.88, -9.297], [-1.921, 8.958, -9.188], [-2.115, 3.082, -8.869], [-0.052, 5.817, -7.332], [-4.242, 5.886, -7.331], [-8.267, 11.82, -7.249], [-8.253, 5.974, -7.218], [-6.218, 7.377, -7.373], [-2.097, 7.189, -7.288], [-10.359, 7.261, -7.252], [2.055, 7.106, -7.142], [-8.311, 4.554, -5.194], [-4.156, 4.554, -5.194], [-8.311, 10.455, -5.194], [0.0, 4.554, -5.194], [-6.233, 8.852, -5.194], [-6.233, 2.951, -5.194], [2.078, 2.951, -5.194], [-2.078, 2.951, -5.194], [-8.311, 5.901, -3.117], [-6.233, 7.249, -3.117], [-4.156, 5.901, -3.117], [-2.078, 7.249, -3.117], [4.156, 5.901, -3.117], [-10.389, 7.249, -3.117], [0.0, 5.901, -3.117], [-2.078, 1.348, -3.117], [-8.311, 4.554, -1.039], [-4.156, 4.554, -1.039], [-8.311, 10.455, -1.039], [0.0, 4.554, -1.039], [-6.233, 8.852, -1.039], [-6.233, 2.951, -1.039], [2.078, 2.951, -1.039], [-2.078, 2.951, -1.039], [-8.311, 5.901, 1.039], [-6.233, 7.249, 1.039], [-4.156, 5.901, 1.039], [-2.078, 7.249, 1.039], [4.156, 5.901, 1.039], [-10.389, 7.249, 1.039], [0.0, 5.901, 1.039], [-2.078, 1.348, 1.039], [-8.311, 4.554, 3.117], [-4.156, 4.554, 3.117], [-8.311, 10.455, 3.117], [0.0, 4.554, 3.117], [-6.233, 8.852, 3.117], [-6.233, 2.951, 3.117], [2.078, 2.951, 3.117], [-2.078, 2.951, 3.117], [-8.311, 5.901, 5.194], [-6.233, 7.249, 5.194], [-4.156, 5.901, 5.194], [-2.078, 7.249, 5.194], [4.156, 5.901, 5.194], [-10.389, 7.249, 5.194], [0.0, 5.901, 5.194], [-2.078, 1.348, 5.194], [-4.118, 4.568, 7.212], [0.028, 4.472, 7.228], [-8.318, 4.662, 7.335], [-2.076, 9.002, 7.16], [-8.352, 10.372, 7.284], [-2.077, 2.944, 7.252], [-6.177, 8.916, 7.239], [-10.415, 8.709, 7.416], [-4.147, 6.125, 9.106], [-1.995, 7.311, 9.102], [-0.061, 5.823, 9.268], [-8.356, 6.156, 9.359], [-2.109, 1.206, 9.211], [-6.229, 7.41, 9.385], [-8.352, 11.647, 9.404], [-10.55, 7.235, 9.67], [-3.512, 4.834, 11.124], [-0.139, 4.574, 11.472], [-1.881, 2.412, 11.471], [-2.579, 7.773, 11.57], [-5.276, 6.583, 11.567], [-7.707, 5.871, 11.849], [-8.681, 10.512, 11.847], [-10.715, 7.556, 12.498], [-5.545, 9.028, 12.651], [-1.956, 5.386, 13.065], [-8.108, 8.238, 13.14], [0.678, 6.192, 13.274], [-7.196, 3.873, 13.257], [-0.796, 0.779, 13.256], [-4.589, 4.496, 13.311], [-0.108, 3.415, 14.018], [-9.156, 5.697, 14.002], [2.394, 4.147, 13.967], [-3.939, 7.074, 14.041], [-2.793, 2.69, 14.024], [-7.32, 10.804, 14.056], [-1.236, 7.816, 14.124], [-6.369, 6.359, 14.117], [-0.66, 5.607, 15.517], [-9.526, 7.878, 15.514], [-3.292, 4.932, 15.501], [1.932, 6.326, 15.532], [-4.344, 9.387, 15.566], [-6.892, 8.56, 15.587], [0.39, 1.204, 15.616], [-5.878, 4.165, 15.632], [-1.496, 3.077, 16.387], [-8.766, 10.409, 16.38], [1.112, 3.754, 16.399], [-2.552, 7.492, 16.406], [-7.762, 6.008, 16.428], [-4.062, 2.284, 16.407], [-5.095, 6.67, 16.477], [-10.308, 5.217, 16.503], [-0.963, 0.894, 17.946], [-2.008, 5.29, 17.98], [-7.242, 3.796, 17.957], [-8.269, 8.239, 17.918], [-10.804, 7.46, 17.968], [0.609, 5.976, 17.941], [-4.592, 4.478, 17.977], [-5.629, 8.919, 17.979], [2.368, 4.077, 18.82], [-2.81, 2.612, 18.839], [-3.871, 7.018, 18.835], [-9.071, 5.553, 18.837], [-0.242, 3.414, 18.817], [-1.291, 7.813, 18.818], [-6.494, 6.345, 18.828], [-7.537, 10.787, 18.815], [0.299, 1.23, 20.358], [-0.74, 5.644, 20.351], [-5.932, 4.183, 20.372], [-6.978, 8.585, 20.362], [-9.548, 7.808, 20.362], [1.897, 6.334, 20.368], [-3.298, 4.849, 20.372], [-4.345, 9.252, 20.373], [-8.803, 10.348, 21.244], [-1.535, 2.959, 21.198], [-2.571, 7.391, 21.239], [-7.782, 5.909, 21.261], [1.038, 3.77, 21.241], [-4.155, 2.288, 21.223], [-5.201, 6.691, 21.245], [-10.411, 5.221, 21.22]]}}, {"contact_face": "(011)", "contact_strains_percent": [6.3, -6.2], "area_angstrom2": 49.0, "formula": "Al12As24In12Ir24Mo20", "electron_barrier_eV": 0.5, "hole_barrier_eV": 0.86, "interface_energy_J_per_m2": 0.82, "k_mesh": [4, 4, 1], "largest_force_eV_per_angstrom": 0.107, "relaxation_settled": true, "thickest_mixed_layer_angstrom": 0.0, "contact_atoms": 44, "contact_atoms_over_3.6_angstrom_from_the_semiconductors": 24, "structure_from_the_learned_potential": {"lattice_angstrom": [[4.156, 5.901, 0.0], [-4.156, 5.901, 0.0], [-0.016, -3.243, 38.082]], "species": ["Mo", "Mo", "Ir", "Ir", "Ir", "Ir", "Mo", "Mo", "Mo", "Mo", "Ir", "Ir", "Ir", "Ir", "Al", "Al", "As", "As", "As", "As", "In", "In", "Al", "Al", "As", "As", "As", "As", "In", "In", "Al", "As", "Al", "As", "As", "As", "In", "In", "Al", "As", "Al", "As", "As", "As", "In", "In", "Al", "As", "Al", "As", "As", "As", "In", "In", "Al", "Al", "As", "As", "As", "As", "In", "In", "Ir", "Ir", "Ir", "Ir", "Mo", "Mo", "Mo", "Mo", "Ir", "Ir", "Ir", "Ir", "Mo", "Mo", "Mo", "Mo", "Ir", "Ir", "Ir", "Ir", "Mo", "Mo", "Mo", "Mo", "Ir", "Ir", "Ir", "Ir", "Mo", "Mo"], "cartesian_positions_angstrom": [[2.084, 4.887, -15.83], [-2.071, 4.887, -15.83], [2.084, 7.984, -15.704], [-2.071, 7.984, -15.704], [0.006, 6.356, -15.055], [0.006, 0.455, -15.054], [0.005, 3.518, -14.925], [0.005, 9.42, -14.925], [2.086, 6.124, -13.482], [-2.069, 6.124, -13.482], [2.083, 3.595, -13.217], [-2.072, 3.595, -13.217], [0.008, 7.651, -12.715], [0.008, 1.749, -12.715], [0.005, 10.591, -12.125], [0.005, 4.687, -12.124], [2.085, 7.763, -11.432], [-2.07, 7.763, -11.432], [0.006, 10.55, -9.459], [0.006, 4.649, -9.458], [-2.074, 9.022, -9.065], [2.082, 9.022, -9.065], [0.003, 11.785, -7.313], [0.003, 5.883, -7.313], [-2.074, 7.205, -7.227], [2.081, 7.205, -7.226], [0.0, 10.455, -5.194], [0.0, 4.554, -5.194], [2.078, 2.951, -5.194], [2.078, 8.852, -5.194], [4.156, 5.901, -3.117], [-2.078, 7.249, -3.117], [0.0, 5.901, -3.117], [2.078, 7.249, -3.117], [0.0, 10.455, -1.039], [0.0, 4.554, -1.039], [2.078, 2.951, -1.039], [2.078, 8.852, -1.039], [4.156, 5.901, 1.039], [-2.078, 7.249, 1.039], [0.0, 5.901, 1.039], [2.078, 7.249, 1.039], [0.0, 10.455, 3.117], [0.0, 4.554, 3.117], [2.078, 2.951, 3.117], [2.078, 8.852, 3.117], [4.156, 5.901, 5.194], [-2.078, 7.249, 5.194], [0.0, 5.901, 5.194], [2.078, 7.249, 5.194], [-0.003, 4.524, 7.244], [-0.003, 10.425, 7.244], [2.073, 8.837, 7.292], [-2.082, 8.837, 7.292], [-0.002, 5.928, 9.239], [-0.002, 11.829, 9.239], [2.076, 7.266, 9.41], [-2.08, 7.265, 9.41], [-0.008, 4.829, 11.518], [-0.008, 10.73, 11.518], [2.071, 7.855, 12.015], [-2.084, 7.855, 12.015], [2.072, 4.968, 12.839], [-2.084, 4.968, 12.839], [-0.006, 3.138, 13.348], [-0.006, 9.039, 13.348], [-0.006, 0.559, 13.629], [-0.006, 6.461, 13.629], [-2.085, 9.096, 15.035], [2.071, 9.096, 15.035], [2.07, 6.26, 15.191], [-2.086, 6.26, 15.191], [-0.008, 4.63, 15.828], [-0.008, 10.531, 15.828], [-0.01, 7.735, 15.935], [-0.01, 1.834, 15.935], [-2.085, 4.655, 17.431], [2.07, 4.655, 17.431], [-2.086, 7.738, 17.548], [2.069, 7.738, 17.548], [-0.008, 11.999, 18.266], [-0.008, 6.098, 18.266], [-0.009, 3.269, 18.311], [-0.009, 9.17, 18.311], [-2.086, 6.106, 19.883], [2.069, 6.106, 19.883], [2.068, 3.284, 19.938], [-2.087, 3.284, 19.938], [-0.009, 1.642, 20.656], [-0.009, 7.543, 20.656], [-0.009, 4.718, 20.764], [-0.009, 10.619, 20.764]]}, "structure_relaxed_in_r2scan": {"lattice_angstrom": [[4.156, 5.901, 0.0], [-4.156, 5.901, 0.0], [-0.01, -3.209, 38.02]], "species": ["Mo", "Mo", "Ir", "Ir", "Ir", "Ir", "Mo", "Mo", "Mo", "Mo", "Ir", "Ir", "Ir", "Ir", "Al", "Al", "As", "As", "As", "As", "In", "In", "Al", "Al", "As", "As", "As", "As", "In", "In", "Al", "As", "Al", "As", "As", "As", "In", "In", "Al", "As", "Al", "As", "As", "As", "In", "In", "Al", "As", "Al", "As", "As", "As", "In", "In", "Al", "Al", "As", "As", "As", "As", "In", "In", "Ir", "Ir", "Ir", "Ir", "Mo", "Mo", "Mo", "Mo", "Ir", "Ir", "Ir", "Ir", "Mo", "Mo", "Mo", "Mo", "Ir", "Ir", "Ir", "Ir", "Mo", "Mo", "Mo", "Mo", "Ir", "Ir", "Ir", "Ir", "Mo", "Mo"], "cartesian_positions_angstrom": [[2.082, 4.886, -15.788], [-2.074, 4.886, -15.788], [2.082, 7.954, -15.714], [-2.074, 7.954, -15.714], [0.004, 6.322, -15.044], [0.004, 0.421, -15.044], [0.004, 3.485, -14.933], [0.004, 9.386, -14.933], [2.082, 6.141, -13.454], [-2.074, 6.141, -13.454], [2.082, 3.607, -13.248], [-2.074, 3.607, -13.248], [0.004, 7.667, -12.714], [0.004, 1.765, -12.714], [0.004, 10.547, -12.127], [0.004, 4.645, -12.127], [2.082, 7.774, -11.42], [-2.074, 7.774, -11.42], [0.002, 10.544, -9.456], [0.002, 4.642, -9.456], [-2.075, 9.02, -9.069], [2.08, 9.02, -9.069], [0.001, 11.786, -7.317], [0.001, 5.885, -7.317], [-2.076, 7.211, -7.223], [2.079, 7.211, -7.223], [0.0, 10.455, -5.194], [0.0, 4.554, -5.194], [2.078, 2.951, -5.194], [2.078, 8.852, -5.194], [4.156, 5.901, -3.117], [-2.078, 7.249, -3.117], [0.0, 5.901, -3.117], [2.078, 7.249, -3.117], [0.0, 10.455, -1.039], [0.0, 4.554, -1.039], [2.078, 2.951, -1.039], [2.078, 8.852, -1.039], [4.156, 5.901, 1.039], [-2.078, 7.249, 1.039], [0.0, 5.901, 1.039], [2.078, 7.249, 1.039], [0.0, 10.455, 3.117], [0.0, 4.554, 3.117], [2.078, 2.951, 3.117], [2.078, 8.852, 3.117], [4.156, 5.901, 5.194], [-2.078, 7.249, 5.194], [0.0, 5.901, 5.194], [2.078, 7.249, 5.194], [-0.002, 4.52, 7.233], [-0.002, 10.421, 7.233], [2.076, 8.83, 7.303], [-2.08, 8.83, 7.303], [-0.004, 5.926, 9.232], [-0.003, 11.827, 9.232], [2.074, 7.262, 9.411], [-2.081, 7.262, 9.411], [-0.006, 4.791, 11.499], [-0.006, 10.692, 11.499], [2.072, 7.862, 12.018], [-2.084, 7.862, 12.018], [2.072, 4.934, 12.827], [-2.084, 4.934, 12.827], [-0.006, 3.114, 13.4], [-0.006, 9.016, 13.4], [-0.006, 0.52, 13.603], [-0.006, 6.421, 13.603], [-2.084, 9.114, 15.055], [2.072, 9.114, 15.055], [2.072, 6.265, 15.176], [-2.084, 6.265, 15.176], [-0.006, 4.635, 15.848], [-0.006, 10.537, 15.848], [-0.006, 7.708, 15.909], [-0.006, 1.807, 15.909], [-2.084, 4.645, 17.452], [2.072, 4.645, 17.452], [-2.084, 7.753, 17.506], [2.071, 7.753, 17.506], [-0.006, 11.991, 18.249], [-0.006, 6.09, 18.249], [-0.006, 3.242, 18.276], [-0.006, 9.144, 18.276], [-2.084, 6.132, 19.875], [2.072, 6.132, 19.875], [2.072, 3.288, 19.902], [-2.084, 3.288, 19.902], [-0.006, 1.624, 20.642], [-0.006, 7.525, 20.642], [-0.006, 4.729, 20.703], [-0.006, 10.63, 20.703]]}}], "notes_on_the_results": {"notes": ["in 1 of its 4 cells the two crystals have mixed, so the interface isn't abrupt: the barrier there is that of the mixed layer found, and not of the contact's own crystal and face, and the interface energy includes the heat of that reaction, as far as this thin cell and short search let it go", "the search could add or remove atoms at the chemical potentials given, as if from a reservoir, and the interface energy includes what that gained; had the two crystals been their only source, with pure elements left over or the alloy's proportions shifted, the same cells would give 1.36 J/m², or less if those elements reacted in turn"]}, "run_times": ["structure search with the learned potential PET-MAD, 8 runs (92 to 215 atoms): 457 to 1,051 s each on 16 vCPUs (AMD EPYC).", "r²SCAN relaxation in our DFT code, 2 runs (191 to 203 atoms): 284 to 338 s each on 60 vCPUs (AMD EPYC).", "r²SCAN single point in our DFT code (203 atoms): 548 s on 60 vCPUs (Intel Xeon).", "r²SCAN relaxation in our DFT code, 2 runs (92 to 154 atoms): 101 to 434 s each on 16 vCPUs (AMD EPYC).", "r²SCAN single point in our DFT code, 2 runs (92 to 154 atoms): 164 to 407 s each on 16 vCPUs (Intel Xeon).", "r²SCAN single point in our DFT code (191 atoms): 195 s on 60 vCPUs (AMD EPYC)."]}